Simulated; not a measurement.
{"series": "on hydroxylated monoclinic HfO₂(-111), with 2.3 terminal OH and 2.3 bridging OH per nm²: H₂O replaces one NMe₂ of grafted HfCp(NMe₂)₃", "what_changes": "the number of ligands lost to the surface before", "about": "These values are gathered from the members' own records, and the series may have further members that aren't given here. A pair of members is compared in the methods that have both. The methods disagree on it if two put it in opposite orders, each by more than any stated margin, and it's otherwise too close to tell if one is within that margin. Signs are counted likewise. A percentage is null where the mean size is within the margin. Agreement between methods doesn't show that they're right.", "quantities": [{"quantity": "the barrier from the lowest earlier minimum on the surface to the saddle, in eV", "methods_and_checks": ["Plane-wave PAW DFT on slabs in the DFT code, with no zero-point terms. A learned potential proposed the structures, r²SCAN+rVV10 converged them, and any other method is a single point on those. This sort of step missed our check against measurements. Against 4 measured apparent activation energies, of silanes with silica's OH and of water with Al–CH₃, with zero-point terms added, r²SCAN+rVV10 was off by 0.27 eV on average (31% of their mean size), and too low in 2. On the same structures the error was 0.26 eV (30%) in HSE06-D3(BJ), 0.28 eV (33%) in rev-vdW-DF2, 0.48 eV (56%) in RPBE. Of 5 differences over 0.3 eV between those cases, r²SCAN+rVV10 had the right sign in 3, and was off by 0.45 eV (55%) on average. One reference was measured in supercritical CO₂, and one is our slope through two measured rates. No barrier of a metal precursor, or on a nitride, was checked. As a rough test of energies, one molecule's ligand exchanges in r²SCAN+rVV10 released this share of a whole cycle's measured heat, which includes the film's condensation: 72% for Al₂O₃. RPBE has no dispersion term, so can put a state that dispersion binds, as it does a large adsorbed molecule, far too high. The methods' agreement is therefore also counted without it."], "members": [{"member": "1", "note": "Its own record lists a doubt. It counts from the gas bound at another site. Its saddle is very loose, or another motion's.", "r²SCAN+rVV10": 1.65, "HSE06-D3(BJ)": 1.67, "rev-vdW-DF2": 1.55, "RPBE": 1.28, "ωB97M-V": 1.74}, {"member": "2", "note": "Its own record lists a doubt. It counts from the gas bound at another site.", "r²SCAN+rVV10": 0.87, "HSE06-D3(BJ)": 0.93, "rev-vdW-DF2": 0.86, "RPBE": 0.58, "ωB97M-V": 0.91}], "agreement": {"margin": 0.03, "all methods but RPBE": {"on_each_member's_sign": {"agree": 2, "disagree": 0}, "on_each_pair's_order": {"agree": 1, "disagree": 0}}, "all methods": {"on_each_member's_sign": {"agree": 2, "disagree": 0}, "on_each_pair's_order": {"agree": 1, "disagree": 0}}, "HSE06-D3(BJ) against r²SCAN+rVV10": {"on_each_member's_sign": {"agree": 2, "disagree": 0}, "on_each_pair's_order": {"agree": 1, "disagree": 0}, "mean_difference": 0.04, "mean_absolute_difference_as_percent_of_the_mean_size": 3.2, "mean_absolute_difference_in_changes_between_members_as_percent_of_their_mean_size": 5.1}, "rev-vdW-DF2 against r²SCAN+rVV10": {"on_each_member's_sign": {"agree": 2, "disagree": 0}, "on_each_pair's_order": {"agree": 1, "disagree": 0}, "mean_difference": -0.055, "mean_absolute_difference_as_percent_of_the_mean_size": 4.4, "mean_absolute_difference_in_changes_between_members_as_percent_of_their_mean_size": 11.5}, "ωB97M-V against r²SCAN+rVV10": {"on_each_member's_sign": {"agree": 2, "disagree": 0}, "on_each_pair's_order": {"agree": 1, "disagree": 0}, "mean_difference": 0.065, "mean_absolute_difference_as_percent_of_the_mean_size": 5.2, "mean_absolute_difference_in_changes_between_members_as_percent_of_their_mean_size": 6.4}, "RPBE against r²SCAN+rVV10": {"on_each_member's_sign": {"agree": 2, "disagree": 0}, "on_each_pair's_order": {"agree": 1, "disagree": 0}, "mean_difference": -0.33, "mean_absolute_difference_as_percent_of_the_mean_size": 26.2, "mean_absolute_difference_in_changes_between_members_as_percent_of_their_mean_size": 10.3}}}, {"quantity": "the largest rise on the whole way from the reactants to the products, any desorption included, in eV", "methods_and_checks": ["Plane-wave PAW DFT on slabs in the DFT code, with no zero-point terms. A learned potential proposed the structures, r²SCAN+rVV10 converged them, and any other method is a single point on those. This sort of step missed our check against measurements. Against 4 measured apparent activation energies, of silanes with silica's OH and of water with Al–CH₃, with zero-point terms added, r²SCAN+rVV10 was off by 0.27 eV on average (31% of their mean size), and too low in 2. On the same structures the error was 0.26 eV (30%) in HSE06-D3(BJ), 0.28 eV (33%) in rev-vdW-DF2, 0.48 eV (56%) in RPBE. Of 5 differences over 0.3 eV between those cases, r²SCAN+rVV10 had the right sign in 3, and was off by 0.45 eV (55%) on average. One reference was measured in supercritical CO₂, and one is our slope through two measured rates. No barrier of a metal precursor, or on a nitride, was checked. As a rough test of energies, one molecule's ligand exchanges in r²SCAN+rVV10 released this share of a whole cycle's measured heat, which includes the film's condensation: 72% for Al₂O₃. RPBE has no dispersion term, so can put a state that dispersion binds, as it does a large adsorbed molecule, far too high. The methods' agreement is therefore also counted without it."], "members": [{"member": "1", "note": "Its own record lists a doubt. It counts from the gas bound at another site. Its saddle is very loose, or another motion's.", "r²SCAN+rVV10": 1.65, "HSE06-D3(BJ)": 1.67, "rev-vdW-DF2": 1.55, "RPBE": 1.28, "ωB97M-V": 1.74}, {"member": "2", "note": "Its own record lists a doubt.", "r²SCAN+rVV10": 1.29, "HSE06-D3(BJ)": 1.27, "rev-vdW-DF2": 1.07, "RPBE": 0.58, "ωB97M-V": 1.35}], "agreement": {"margin": 0.03, "all methods but RPBE": {"on_each_member's_sign": {"agree": 2, "disagree": 0}, "on_each_pair's_order": {"agree": 1, "disagree": 0}}, "all methods": {"on_each_member's_sign": {"agree": 2, "disagree": 0}, "on_each_pair's_order": {"agree": 1, "disagree": 0}}, "HSE06-D3(BJ) against r²SCAN+rVV10": {"on_each_member's_sign": {"agree": 2, "disagree": 0}, "on_each_pair's_order": {"agree": 1, "disagree": 0}, "mean_difference": 0.0, "mean_absolute_difference_as_percent_of_the_mean_size": 1.4, "mean_absolute_difference_in_changes_between_members_as_percent_of_their_mean_size": 11.1}, "rev-vdW-DF2 against r²SCAN+rVV10": {"on_each_member's_sign": {"agree": 2, "disagree": 0}, "on_each_pair's_order": {"agree": 1, "disagree": 0}, "mean_difference": -0.16, "mean_absolute_difference_as_percent_of_the_mean_size": 10.9, "mean_absolute_difference_in_changes_between_members_as_percent_of_their_mean_size": 33.3}, "ωB97M-V against r²SCAN+rVV10": {"on_each_member's_sign": {"agree": 2, "disagree": 0}, "on_each_pair's_order": {"agree": 1, "disagree": 0}, "mean_difference": 0.075, "mean_absolute_difference_as_percent_of_the_mean_size": 5.1, "mean_absolute_difference_in_changes_between_members_as_percent_of_their_mean_size": 8.3}, "RPBE against r²SCAN+rVV10": {"on_each_member's_sign": {"agree": 2, "disagree": 0}, "on_each_pair's_order": {"agree": 1, "disagree": 0}, "mean_difference": -0.54, "mean_absolute_difference_as_percent_of_the_mean_size": 36.7, "mean_absolute_difference_in_changes_between_members_as_percent_of_their_mean_size": 94.4}}}, {"quantity": "the saddle's energy from the gas, in eV", "methods_and_checks": ["Plane-wave PAW DFT on slabs in the DFT code, with no zero-point terms. A learned potential proposed the structures, r²SCAN+rVV10 converged them, and any other method is a single point on those. This sort of step missed our check against measurements. Against 4 measured apparent activation energies, of silanes with silica's OH and of water with Al–CH₃, with zero-point terms added, r²SCAN+rVV10 was off by 0.27 eV on average (31% of their mean size), and too low in 2. On the same structures the error was 0.26 eV (30%) in HSE06-D3(BJ), 0.28 eV (33%) in rev-vdW-DF2, 0.48 eV (56%) in RPBE. Of 5 differences over 0.3 eV between those cases, r²SCAN+rVV10 had the right sign in 3, and was off by 0.45 eV (55%) on average. One reference was measured in supercritical CO₂, and one is our slope through two measured rates. No barrier of a metal precursor, or on a nitride, was checked. As a rough test of energies, one molecule's ligand exchanges in r²SCAN+rVV10 released this share of a whole cycle's measured heat, which includes the film's condensation: 72% for Al₂O₃. RPBE has no dispersion term, so can put a state that dispersion binds, as it does a large adsorbed molecule, far too high. The methods' agreement is therefore also counted without it."], "members": [{"member": "1", "note": "Its own record lists a doubt. Its saddle is very loose, or another motion's.", "r²SCAN+rVV10": 0.3, "HSE06-D3(BJ)": 0.42, "rev-vdW-DF2": 0.38, "RPBE": 0.69, "ωB97M-V": 0.4}, {"member": "2", "note": "Its own record lists a doubt.", "r²SCAN+rVV10": -0.42, "HSE06-D3(BJ)": -0.28, "rev-vdW-DF2": -0.27, "RPBE": 0.02, "ωB97M-V": -0.38}], "agreement": {"margin": 0.03, "all methods but RPBE": {"on_each_member's_sign": {"agree": 2, "disagree": 0}, "on_each_pair's_order": {"agree": 1, "disagree": 0}}, "all methods": {"on_each_member's_sign": {"agree": 1, "disagree": 0, "too_close_to_tell": 1}, "on_each_pair's_order": {"agree": 1, "disagree": 0}}, "HSE06-D3(BJ) against r²SCAN+rVV10": {"on_each_member's_sign": {"agree": 2, "disagree": 0}, "on_each_pair's_order": {"agree": 1, "disagree": 0}, "mean_difference": 0.13, "mean_absolute_difference_as_percent_of_the_mean_size": 36.1, "mean_absolute_difference_in_changes_between_members_as_percent_of_their_mean_size": 2.8}, "rev-vdW-DF2 against r²SCAN+rVV10": {"on_each_member's_sign": {"agree": 2, "disagree": 0}, "on_each_pair's_order": {"agree": 1, "disagree": 0}, "mean_difference": 0.115, "mean_absolute_difference_as_percent_of_the_mean_size": 31.9, "mean_absolute_difference_in_changes_between_members_as_percent_of_their_mean_size": 9.7}, "ωB97M-V against r²SCAN+rVV10": {"on_each_member's_sign": {"agree": 2, "disagree": 0}, "on_each_pair's_order": {"agree": 1, "disagree": 0}, "mean_difference": 0.07, "mean_absolute_difference_as_percent_of_the_mean_size": 19.4, "mean_absolute_difference_in_changes_between_members_as_percent_of_their_mean_size": 8.3}, "RPBE against r²SCAN+rVV10": {"on_each_member's_sign": {"agree": 1, "disagree": 0, "too_close_to_tell": 1}, "on_each_pair's_order": {"agree": 1, "disagree": 0}, "mean_difference": 0.415, "mean_absolute_difference_as_percent_of_the_mean_size": 115.3, "mean_absolute_difference_in_changes_between_members_as_percent_of_their_mean_size": 6.9}}}, {"quantity": "the adsorption energy, in eV", "methods_and_checks": ["Plane-wave PAW DFT on slabs in the DFT code, with no zero-point terms. A learned potential proposed the structures, r²SCAN+rVV10 converged them, and any other method is a single point on those. This sort of step missed our check against measurements. Against 4 measured apparent activation energies, of silanes with silica's OH and of water with Al–CH₃, with zero-point terms added, r²SCAN+rVV10 was off by 0.27 eV on average (31% of their mean size), and too low in 2. On the same structures the error was 0.26 eV (30%) in HSE06-D3(BJ), 0.28 eV (33%) in rev-vdW-DF2, 0.48 eV (56%) in RPBE. Of 5 differences over 0.3 eV between those cases, r²SCAN+rVV10 had the right sign in 3, and was off by 0.45 eV (55%) on average. One reference was measured in supercritical CO₂, and one is our slope through two measured rates. No barrier of a metal precursor, or on a nitride, was checked. As a rough test of energies, one molecule's ligand exchanges in r²SCAN+rVV10 released this share of a whole cycle's measured heat, which includes the film's condensation: 72% for Al₂O₃. RPBE has no dispersion term, so can put a state that dispersion binds, as it does a large adsorbed molecule, far too high. The methods' agreement is therefore also counted without it."], "members": [{"member": "1", "note": "Its own record lists a doubt.", "r²SCAN+rVV10": -1.35, "HSE06-D3(BJ)": -1.25, "rev-vdW-DF2": -1.17, "RPBE": -0.6, "ωB97M-V": -1.34}, {"member": "2", "note": "Its own record lists a doubt.", "r²SCAN+rVV10": -1.3, "HSE06-D3(BJ)": -1.21, "rev-vdW-DF2": -1.13, "RPBE": -0.57, "ωB97M-V": -1.28}], "agreement": {"margin": 0.03, "all methods but RPBE": {"on_each_member's_sign": {"agree": 2, "disagree": 0}, "on_each_pair's_order": {"agree": 1, "disagree": 0}}, "all methods": {"on_each_member's_sign": {"agree": 2, "disagree": 0}, "on_each_pair's_order": {"agree": 0, "disagree": 0, "too_close_to_tell": 1}}, "HSE06-D3(BJ) against r²SCAN+rVV10": {"on_each_member's_sign": {"agree": 2, "disagree": 0}, "on_each_pair's_order": {"agree": 1, "disagree": 0}, "mean_difference": 0.095, "mean_absolute_difference_as_percent_of_the_mean_size": 7.2, "mean_absolute_difference_in_changes_between_members_as_percent_of_their_mean_size": 20.0}, "rev-vdW-DF2 against r²SCAN+rVV10": {"on_each_member's_sign": {"agree": 2, "disagree": 0}, "on_each_pair's_order": {"agree": 1, "disagree": 0}, "mean_difference": 0.175, "mean_absolute_difference_as_percent_of_the_mean_size": 13.2, "mean_absolute_difference_in_changes_between_members_as_percent_of_their_mean_size": 20.0}, "ωB97M-V against r²SCAN+rVV10": {"on_each_member's_sign": {"agree": 2, "disagree": 0}, "on_each_pair's_order": {"agree": 1, "disagree": 0}, "mean_difference": 0.015, "mean_absolute_difference_as_percent_of_the_mean_size": 1.1, "mean_absolute_difference_in_changes_between_members_as_percent_of_their_mean_size": 20.0}, "RPBE against r²SCAN+rVV10": {"on_each_member's_sign": {"agree": 2, "disagree": 0}, "on_each_pair's_order": {"agree": 0, "disagree": 0, "too_close_to_tell": 1}, "mean_difference": 0.74, "mean_absolute_difference_as_percent_of_the_mean_size": 55.8, "mean_absolute_difference_in_changes_between_members_as_percent_of_their_mean_size": 40.0}}}, {"quantity": "the reaction energy, in eV", "methods_and_checks": ["Plane-wave PAW DFT on slabs in the DFT code, with no zero-point terms. A learned potential proposed the structures, r²SCAN+rVV10 converged them, and any other method is a single point on those. This sort of step missed our check against measurements. Against 4 measured apparent activation energies, of silanes with silica's OH and of water with Al–CH₃, with zero-point terms added, r²SCAN+rVV10 was off by 0.27 eV on average (31% of their mean size), and too low in 2. On the same structures the error was 0.26 eV (30%) in HSE06-D3(BJ), 0.28 eV (33%) in rev-vdW-DF2, 0.48 eV (56%) in RPBE. Of 5 differences over 0.3 eV between those cases, r²SCAN+rVV10 had the right sign in 3, and was off by 0.45 eV (55%) on average. One reference was measured in supercritical CO₂, and one is our slope through two measured rates. No barrier of a metal precursor, or on a nitride, was checked. As a rough test of energies, one molecule's ligand exchanges in r²SCAN+rVV10 released this share of a whole cycle's measured heat, which includes the film's condensation: 72% for Al₂O₃. RPBE has no dispersion term, so can put a state that dispersion binds, as it does a large adsorbed molecule, far too high. The methods' agreement is therefore also counted without it."], "members": [{"member": "1", "note": "Its own record lists a doubt.", "r²SCAN+rVV10": -1.1, "HSE06-D3(BJ)": -1.02, "rev-vdW-DF2": -1.07, "RPBE": -1.77, "ωB97M-V": -1.02}, {"member": "2", "note": "Its own record lists a doubt. In RPBE another of its products lies lower.", "r²SCAN+rVV10": -0.72, "HSE06-D3(BJ)": -0.63, "rev-vdW-DF2": -0.7, "RPBE": -1.38, "ωB97M-V": -0.64}], "agreement": {"margin": 0.03, "all methods but RPBE": {"on_each_member's_sign": {"agree": 2, "disagree": 0}, "on_each_pair's_order": {"agree": 1, "disagree": 0}}, "all methods": {"on_each_member's_sign": {"agree": 2, "disagree": 0}, "on_each_pair's_order": {"agree": 1, "disagree": 0}}, "HSE06-D3(BJ) against r²SCAN+rVV10": {"on_each_member's_sign": {"agree": 2, "disagree": 0}, "on_each_pair's_order": {"agree": 1, "disagree": 0}, "mean_difference": 0.085, "mean_absolute_difference_as_percent_of_the_mean_size": 9.3, "mean_absolute_difference_in_changes_between_members_as_percent_of_their_mean_size": 2.6}, "rev-vdW-DF2 against r²SCAN+rVV10": {"on_each_member's_sign": {"agree": 2, "disagree": 0}, "on_each_pair's_order": {"agree": 1, "disagree": 0}, "mean_difference": 0.025, "mean_absolute_difference_as_percent_of_the_mean_size": 2.7, "mean_absolute_difference_in_changes_between_members_as_percent_of_their_mean_size": 2.6}, "ωB97M-V against r²SCAN+rVV10": {"on_each_member's_sign": {"agree": 2, "disagree": 0}, "on_each_pair's_order": {"agree": 1, "disagree": 0}, "mean_difference": 0.08, "mean_absolute_difference_as_percent_of_the_mean_size": 8.8, "mean_absolute_difference_in_changes_between_members_as_percent_of_their_mean_size": 0.0}, "RPBE against r²SCAN+rVV10": {"on_each_member's_sign": {"agree": 2, "disagree": 0}, "on_each_pair's_order": {"agree": 1, "disagree": 0}, "mean_difference": -0.665, "mean_absolute_difference_as_percent_of_the_mean_size": 73.1, "mean_absolute_difference_in_changes_between_members_as_percent_of_their_mean_size": 2.6}}}]}